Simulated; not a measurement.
{"formula": "Sr3Pt2Sn4", "space_group": "C2/m", "property": "electric field gradients and quadrupole couplings", "method": {"name": "r²SCAN", "program": "dft", "known_error": "These runs use's own PAW data, which differ from the ground state's."}, "notes": ["The gradients are for atoms at rest. Vzz is the tensor's principal value of largest size. A coupling is the size of eQVzz/h, for the isotope's tabulated quadrupole moment Q (Stone, IAEA, INDC(NDS)-0833, 2021). A site's number counts its element's sites in the structure's order.", "Spin–orbit coupling is left out, which can move the gradients at and beside Pt and Sn. In our tests it moved some heavy elements' by next to nothing, and Bi's in Bi₂Se₃ by over half.", "We haven't compared a gradient at Pt with measurement, so the known error doesn't cover it."], "caution": "Some of these results are doubtful; see the notes after them.", "structure": {"cell": {"a": 11.601, "b": 4.797, "c": 9.38, "beta": 106.52}, "sites": [["Sr", "2a", 0, 0, 0], ["Sr", "4i", 0.3839, 0, 0.3109], ["Pt", "4i", 0.3299, 0, 0.668], ["Sn", "4i", 0.1233, 0, 0.4245], ["Sn", "4i", 0.2831, 0, 0.9257]], "relaxed_in": "r²SCAN", "starting_structure": "a calculated one from the Alexandria database"}, "values": {"sites": {"Sr1": {"Vzz_1e21_V_per_m2": 3.9, "asymmetry": 0.25, "isotope": "87Sr", "quadrupole_coupling_size_MHz": 28.8, "highest_NQR_line_MHz": 4.77}, "Sr2": {"Vzz_1e21_V_per_m2": -2.84, "asymmetry": 0.28, "isotope": "87Sr", "quadrupole_coupling_size_MHz": 20.9, "highest_NQR_line_MHz": 3.47}, "Pt": {"Vzz_1e21_V_per_m2": 14.3, "asymmetry": 0.31, "Vzz_axis": "towards a neighbouring Sn"}, "Sn1": {"Vzz_1e21_V_per_m2": -17.5, "asymmetry": 0.48}, "Sn2": {"Vzz_1e21_V_per_m2": 15.3, "asymmetry": 0.81}}}, "ground_state": {"method": "r²SCAN", "program": "dft", "energy_above_hull_meV_per_atom": 25, "magnetic_order": "none"}, "notes_on_the_results": {"notes": ["By Löwdin's projections in the DFT code, Pt's d orbitals hold 9.09 electrons, and dxy + dx²−y² − (dxz + dyz)/2 − dz² is −0.03, with z along the axis of Vzz. These counts move charge from anions to cations, so they compare only between sites with like neighbours, and to about 0.03 electron. A positive imbalance makes Vzz more positive, but uneven p orbitals, which aren't counted, often outweigh it.", "The gradient at Pt is what is left of large parts that cancel.", "At Sr1, Sr2, Sn1 and Sn2, a coarser mesh of k-points may change the gradient by up to a quarter, or by 0.04 × 10²¹ V/m² where it is small.", "Where the asymmetry is near 1, Vzz's sign and axis say little."]}, "run_times": {"this_property": ["r²SCAN single point with electric field gradients (9 atoms, 1,680 k-points): 82 s on 16 vCPUs (Intel Xeon).", "r²SCAN single point with electric field gradients on a coarser k-mesh as a check (9 atoms, 768 k-points): 2.5 min on 4 vCPUs (Intel Xeon).", "r²SCAN single point (9 atoms, 450 k-points): 18 s on 16 vCPUs (AMD EPYC).", "Together these used 36 vCPU-minutes."]}}